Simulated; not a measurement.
{"formula": "HgCd2Se2S", "space_group": "Cmc2_1", "property": "electric field gradients and quadrupole couplings", "method": {"name": "r²SCAN+rVV10", "program": "dft", "known_error": "These runs use's own PAW data, which differ from the ground state's."}, "notes": ["The gradients are for atoms at rest. Vzz is the tensor's principal value of largest size. A coupling is the size of eQVzz/h, for the isotope's tabulated quadrupole moment Q (Stone, IAEA, INDC(NDS)-0833, 2021).", "Spin–orbit coupling is left out, which can move the gradients at and beside Hg. In our tests it moved some heavy elements' by next to nothing, and Bi's in Bi₂Se₃ by over half.", "We haven't compared a gradient at Hg with measurement, so the known error doesn't cover it.", "The remaining notes are on the crystal's structure and ground state.", "Without spin–orbit coupling, a narrow gap in r²SCAN+rVV10 of a compound of Sb, Te, Hg or Tl can be too wide as well as too narrow."], "caution": "Some of these results are doubtful; see the notes after them.", "structure": {"cell": {"a": 12.792, "b": 7.381, "c": 6.971}, "sites": [["Hg", "4a", 0, 0.1589, 0], ["Cd", "8b", 0.162, 0.328, 0.4823], ["Se", "8b", 0.166, 0.3331, 0.8616], ["S", "4a", 0, 0.1644, 0.3664]], "relaxed_in": "r²SCAN+rVV10", "starting_structure": "a calculated one from the Alexandria database"}, "values": {"sites": {"Hg": {"Vzz_1e21_V_per_m2": -3.12, "asymmetry": 0.94, "Vzz_axis": "at 14° to its shortest bond (to S)", "isotope": "201Hg", "quadrupole_coupling_size_MHz": 29.2, "highest_NQR_line_MHz": 16.6}, "Cd": {"Vzz_1e21_V_per_m2": -1.66, "asymmetry": 0.22}, "Se": {"Vzz_1e21_V_per_m2": 5.46, "asymmetry": 0.05}, "S": {"Vzz_1e21_V_per_m2": 2.91, "asymmetry": 0.78, "isotope": "33S", "quadrupole_coupling_size_MHz": 4.88, "highest_NQR_line_MHz": 2.68}}}, "ground_state": {"method": "r²SCAN+rVV10", "program": "dft", "energy_above_hull_meV_per_atom": 29, "magnetic_order": "none"}, "notes_on_the_results": {"notes": ["Where the asymmetry is near 1, Vzz's sign and axis say little."]}, "run_times": {"this_property": ["r²SCAN+rVV10 single point with electric field gradients (12 atoms, 120 k-points): 70 s on 4 vCPUs (Intel Xeon)."]}}